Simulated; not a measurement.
{"formula": "Ti2NbAuN", "space_group": "P4/mmm", "property": "orbital make-up of the electronic states", "method": {"name": "r²SCAN, with Löwdin's projections of the states", "program": "our DFT code", "known_error": "In our tests on 61 crystals, our DFT code and VASP agreed within 0.05 eV on a centre and 1 point on a share nine times in ten, but another choice of orbitals often changes a share by 10 to 60% of itself, and typically moves a centre by 0.1 eV, or by 0.3 for an early metal's d and 0.7 for a metal's p."}, "notes": ["Our DFT code projects the states on free atoms' orbitals, made orthogonal by Löwdin's method, and our own script averages over energy, so counts and shares are approximate.", "A shell's centre is the mean energy of the middle 80% of its filled states, over all its element's atoms, and its marks are the means around their 10% and 90% points. Its count includes its share of the bonds, so a formally empty shell has one too.", "What a shell has below the lowest energy that is counted, as in the 2s bands of N, O and F, is left out, so its count can be short.", "Energies are from the Fermi level, and states are counted down to −12 eV. A shell may have gaps between its marks, so its centre is a mean and needn't be a level. Weight in a distant band can pull a mark far out, and the centre too.", "Densities of states are of both spins, and are converged to about 5%, except beside narrow peaks and in dips. Those at the Fermi level are averaged over about 0.1 eV, so beside a steep edge they take in its tail.", "The rest of the states lies in shells that aren't named, such as most elements' outer s, or in no orbital, as between the atoms. Most metals' empty p shells aren't projected on, so their neighbours' counts and shares take in part of that weight.", "These states are calculated without spin–orbit coupling, which would split Au 5d.", "The remaining notes are on the crystal's structure and ground state.", "r²SCAN can give a metal moments that are too large, or that the real one lacks, and can choose the wrong order."], "caution": "The crystal's structure or ground state is in some doubt; see the notes after the results.", "structure": {"cell": {"a": 4.123, "c": 4.248}, "sites": [["Ti", "2e", 0, 0.5, 0.5], ["Nb", "1a", 0, 0, 0], ["Au", "1c", 0.5, 0.5, 0], ["N", "1b", 0, 0, 0.5]], "relaxed_in": "r²SCAN", "starting_structure": "a calculated one from the Alexandria database"}, "values": {"filled_shells": {"Ti 3d": {"electrons_per_atom": 2.8, "centre_eV": -2.11, "lower_mark_eV": -5.9, "upper_mark_eV": -0.3}, "Nb 4d": {"electrons_per_atom": 4.1, "centre_eV": -2.59, "lower_mark_eV": -6.3, "upper_mark_eV": -0.4}, "Au 5d": {"electrons_per_atom": 9.5, "centre_eV": -5.24, "lower_mark_eV": -5.8, "upper_mark_eV": -4.1}, "N 2p": {"electrons_per_atom": 4.1, "centre_eV": -5.68, "lower_mark_eV": -7.1, "upper_mark_eV": -4.2}}, "states_at_the_fermi_level_per_eV_per_atom": 0.47, "mean_states_per_eV_per_atom_in_ranges_from_the_fermi_level": {"−1.5 to 0 eV": 0.74, "−0.3 to 0 eV": 0.62, "0 to 0.3 eV": 0.53, "0 to 1.5 eV": 0.87}, "shares_at_the_fermi_level_percent": {"Ti 3d": 55, "Nb 4d": 33, "Au 5d": 5, "N 2p": 1, "the rest": 5}, "states_at_the_fermi_level_per_eV_per_atom_of_its_element": {"Ti 3d": 0.65, "Nb 4d": 0.77, "Au 5d": 0.12, "N 2p": 0.034}}, "ground_state": {"method": "r²SCAN", "program": "our DFT code", "energy_above_hull_meV_per_atom": 62, "magnetic_order": "ferrimagnetic", "kind_of_order_is_decided_in_this_method": false}, "notes_on_the_results": {"notes": ["Within 1.5 eV of the Fermi level the density of states, per eV and atom and averaged over about 0.1 eV, is highest (1.18) at +0.65 eV. Within 1.5 eV of the Fermi level it is lowest (0.47) at the Fermi level.", "The remaining notes are on the crystal's structure and ground state.", "The magnetic order is undecided, since the lowest states are too close to rank with confidence."]}, "run_times": {"this_property": ["Our DFT code, r²SCAN single point with density of states (10 atoms, 405 k-points, 2,048-point k-mesh for the density of states, spin-polarised): 19 s on 16 vCPUs (AMD EPYC)."]}}